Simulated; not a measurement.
{"formula": "C5H2Cl3N", "space_group": "P2_1/c", "property": "refractive index and optical absorption", "method": {"name": "r²SCAN+rVV10 by independent particles, moved to HSE06's gap, without excitons, local fields, phonons or spin–orbit coupling", "program": "dft", "known_error": "In our tests on three crystals of molecules or rare-gas atoms the refractive index was 6 to 9% too high, partly because their relaxed cells are denser than the measured ones."}, "notes": ["Local fields, which are strong in a molecule or a molecular ion, would lower the index most along its bonds, and can halve the birefringence.", "The onsets rest on HSE06's gap, which is too narrow in such crystals, and leave out excitons, which lower a real edge and so take back much of that error, or reverse it. In our two tests, that gap lay 0.3 and 0.4 eV above the measured edge of absorption.", "Coordinates of k are in the reciprocal axes of the conventional cell.", "The remaining notes are on the crystal's structure and ground state.", "In a crystal of molecules, the gap in r²SCAN+rVV10 was typically 35 to 45% narrower than by G₀W₀ in our tests."], "structure": {"cell": {"a": 3.739, "b": 15.964, "c": 10.649, "beta": 95.83}, "sites": [["C", "4e", 0.0917, 0.1921, 0.4849], ["C", "4e", 0.0983, 0.6548, 0.6085], ["C", "4e", 0.1116, 0.1654, 0.0057], ["C", "4e", 0.1146, 0.6973, 0.1322], ["C", "4e", 0.2125, 0.7242, 0.6802], ["H", "4e", 0.208, 0.1118, 0.0618], ["H", "4e", 0.3776, 0.7187, 0.7697], ["N", "4e", 0.2022, 0.241, 0.0506], ["Cl", "4e", 0.219, 0.5552, 0.6589], ["Cl", "4e", 0.2152, 0.0963, 0.5498], ["Cl", "4e", 0.2502, 0.6089, 0.2161]], "relaxed_in": "r²SCAN+rVV10", "starting_structure": "a measured one from the Crystallography Open Database"}, "values": {"refractive_index_at_long_wavelengths": 1.84, "electronic_permittivity": 3.39, "refractive_index_at_589_nm": 1.89, "refractive_index_at_589_nm_by_polarisation": {"at 29° from a": 1.56, "at 35° from c": 1.93, "along b": 2.13}, "birefringence_at_long_wavelengths": 0.514, "birefringence_at_589_nm": 0.575, "abbe_number": 23, "onset_of_direct_absorption_at_1_per_μm_eV": 4.5, "onset_above_band_gap_eV": 0.17, "onset_of_direct_absorption_at_10_per_μm_eV": 4.53, "direct_absorption_at_589_nm_per_μm": 0, "efficiency_of_an_ideal_solar_cell_0.5_μm_thick_by_direct_absorption_percent": 0.0}, "ground_state": {"method": "r²SCAN+rVV10", "program": "dft", "energy_above_hull_meV_per_atom": 213, "magnetic_order": "none"}, "notes_on_the_results": {"notes": ["Every transition is moved up by 0.85 eV, which makes the least direct gap 4.50 eV, as in HSE06. The band gap in HSE06 is 4.33 eV, and without phonons nothing is absorbed between the two.", "The transition across r²SCAN+rVV10's least direct gap, at a point near k = (0.07, 0, 0.28), is weak: its Kane energy 2|p|²/m is 0.37 eV, as a mean over polarisations. Several states lie at each end, and the Kane energy is summed over those at one end. The first transition at that point whose mean Kane energy is 1 eV or more lies 0.12 eV higher. But absorption is strong just above that gap, so the transition across the least direct gap doesn't describe the edge.", "Some polarisation reaches 1 per μm at 4.50 eV, and at 4.91 eV all of them do, a spread of 0.41 eV. The first polarisation lies along b and the last at 40° from a, 90° apart.", "Up to 12 eV, the mean ε₂, smoothed by 0.1 eV, has 6 peaks, of which the lowest in energy and the most prominent are 4.9 at 5.1 eV, 3.4 at 5.7 eV, 2.4 at 8.0 eV and 4.5 at 11.3 eV.", "The remaining notes are on the crystal's structure and ground state.", "Its volume ends 7% smaller than in the measured structure from which it began. The calculation leaves out thermal and zero-point expansion."]}, "run_times": {"this_property": ["HSE06 single point with band energies (44 atoms, 10 k-points, bands at 7 k-points): 47 s on 16 vCPUs (Intel Xeon).", "r²SCAN+rVV10 single point with independent-particle optics (44 atoms, 24 k-points, 12-point k-mesh for the optics, 230 bands, k·p interpolation between the k-points): 38 s on 16 vCPUs (Intel Xeon).", "r²SCAN+rVV10 single point with independent-particle optics (44 atoms, 24 k-points, 1 k-point for the optics, 77 empty bands): 61 s on 16 vCPUs (Intel Xeon).", "Together these used 39 vCPU-minutes."]}}